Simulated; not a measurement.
{"film": "amorphous In–Ga–Zn oxide (In:Ga:Zn = 1:4:1)", "defect": "none", "method": "Plane-wave PAW DFT in VASP 6.6.1, with the potentials In_d, Ga_d_GW, Zn, O and H, at 450 eV, in a periodic amorphous cell of about 72 metal atoms, made self-consistent at the one k-point (¼, ¼, ¼). Each run begins with a rough one in PBEsol, which in a charged cell gives a BRMIX warning, as it starts from neutral atoms. Every run is a single point at a structure that r²SCAN relaxed in our DFT code, in a cell that a learned potential had quenched. r²SCAN and LAK are meta-GGAs, and HSE06 is a screened hybrid. A shift is a core electron's binding energy, as XPS sees it, less its element's mean in the perfect cell. An initial-state shift has no hole, and is that of the depth of r²SCAN's 1s level, for the metals too. A shift with the hole comes from the cost in total energy of taking an electron from one atom's O 1s, In 3d, Ga 2p or Zn 2p shell and out of the cell, while the valence electrons relax, without spin, and the atoms and the other core electrons are held. That cost less the 1s level's depth is set against its mean over eight O, or two atoms of that metal, drawn at random from the perfect cell, and the difference is added to the initial-state shift. So a cell's drawn atoms of one element have the same mean shift in every method, and the methods' agreement on the metals is partly by construction. The crystals were relaxed in r²SCAN in VASP, and then run likewise. In, Ga and Zn count as bonded to O within 2.65, 2.35 and 2.5 Å, and to H within 2.45, 2.2 and 2.25, and H to O within 1.3.", "film's_making": "The film is modelled by 8 cubic, periodic and stoichiometric cells of 174 atoms, with no surface and no hydrogen of their own. A learned potential cooled each from a melt, at 10 K/ps from 1,900 to 700 K, at no pressure. r²SCAN relaxed the cells to zero pressure, though a cube keeps a shear stress of about 1 GPa, and aged them: it put a vacancy (neutral, and +2) or a proton at each O, or a hydride beside each metal atom, relaxed, undid that and relaxed again, and kept any form that was over 0.04 eV lower with no O–O or metal–metal bond. A wider search can still find lower ones. A sputtered or ALD film isn't made so, and its structure may differ.", "known_errors": "An initial-state shift can have the wrong sign beside a defect: in our first 450 or so defects, r²SCAN's hole added 0.4 to 1.0 eV at a hydroxyl, and took 0.3 to 1.0 eV from a metal with trapped electrons, 0.2 ± 0.1 from a hydride's metal and 0.1 ± 0.2 from an O beside a vacancy. Beside a charged defect that was alone, with no free carriers, the shifts would be roughly 0.2 eV higher for each positive charge and lower for each negative one, which can be 100% of them, and that isn't added. The few drawn atoms leave the zero of the shifts with a hole unsure by about 0.04 eV, or 8% of a shift of 0.5 eV. In five defects' cells, a cutoff of 600 eV or four k-points moved r²SCAN's shifts by at most 0.01 eV, or 2% of their mean size. Between gases, such shifts were within about 5% of those of PySCF with all electrons, though each metal had only two or three gases. No larger cell was tried, and no second code has repeated a film.", "lab_check": "Against hydroxyls' measured O 1s shifts in eight crystalline hydroxides and oxyhydroxides, r²SCAN's were 14% (0.16 eV) off on average, mostly too small, which passes our bar of 25%. LAK's and HSE06's were 12% off. In amorphous InGaZnO₄, ZnGa₂O₄ and ZnAl₂O₄, seven separations of O 1s from a metal's line, less the same in that metal's own oxide, were 92% (0.23 eV) off in r²SCAN, which misses that bar, though the sources themselves scatter by 0.1 to 0.3 eV. The shifts of metal–metal bonds in GaSe and InSe had the right sign and were 33% too small, but are too few for a test. No shift at a vacancy or a hydride was checked.", "series": "XPS shifts: perfect cells of amorphous In–Ga–Zn oxide (In:Ga:Zn = 1:4:1)", "cell": {"name": "cell 4", "atoms": "In12 Ga48 Zn12 O102", "side_Å": 12.87, "film's_density_g/cm³": 5.53}, "atoms": [{"line": "In 3d of atom 1", "neighbours": "O at 2.03, 2.13, 2.22, 2.26, 2.41 and 2.41 Å; nearest metal Ga at 3.00 Å", "initial-state_shift_in_r²SCAN_eV": 0.43, "shift_with_the_hole_eV": {"r²SCAN": 0.39, "LAK": 0.42, "HSE06": 0.41}}, {"line": "In 3d of atom 11", "neighbours": "O at 2.09, 2.10, 2.16, 2.17, 2.27 and 2.60 Å; nearest metal Zn at 3.08 Å", "initial-state_shift_in_r²SCAN_eV": -0.11, "shift_with_the_hole_eV": {"r²SCAN": -0.08, "LAK": -0.1, "HSE06": -0.09}}, {"line": "Ga 2p of atom 18", "neighbours": "O at 1.88, 1.91, 1.92, 1.92 and 1.98 Å; nearest metal Ga at 2.90 Å", "initial-state_shift_in_r²SCAN_eV": 0.16, "shift_with_the_hole_eV": {"r²SCAN": 0.17, "LAK": 0.18, "HSE06": 0.19}}, {"line": "Ga 2p of atom 58", "neighbours": "O at 1.83, 1.83, 1.85 and 1.89 Å; nearest metal Zn at 2.96 Å", "initial-state_shift_in_r²SCAN_eV": -0.34, "shift_with_the_hole_eV": {"r²SCAN": -0.35, "LAK": -0.36, "HSE06": -0.37}}, {"line": "Zn 2p of atom 64", "neighbours": "O at 1.88, 1.97, 2.01 and 2.09 Å; nearest metal Zn at 2.83 Å", "initial-state_shift_in_r²SCAN_eV": -0.08, "shift_with_the_hole_eV": {"r²SCAN": -0.1, "LAK": -0.1, "HSE06": -0.1}}, {"line": "Zn 2p of atom 71", "neighbours": "O at 1.93, 1.94, 2.00 and 2.00 Å; nearest metal Ga at 3.00 Å", "initial-state_shift_in_r²SCAN_eV": -0.32, "shift_with_the_hole_eV": {"r²SCAN": -0.29, "LAK": -0.29, "HSE06": -0.3}}, {"line": "O 1s of atom 75", "neighbours_(and_how_many_O_each_metal_has)": "Ga at 1.81 Å (4 O), Ga at 1.92 Å (6 O), Ga at 1.94 Å (5 O)", "initial-state_shift_in_r²SCAN_eV": -0.02, "shift_with_the_hole_eV": {"r²SCAN": 0.15, "LAK": 0.15, "HSE06": 0.17}}, {"line": "O 1s of atom 86", "neighbours_(and_how_many_O_each_metal_has)": "Zn at 1.95 Å (5 O), Zn at 1.97 Å (4 O), Zn at 2.09 Å (4 O), In at 2.12 Å (5 O)", "initial-state_shift_in_r²SCAN_eV": -0.22, "shift_with_the_hole_eV": {"r²SCAN": -0.43, "LAK": -0.46, "HSE06": -0.45}}, {"line": "O 1s of atom 114", "neighbours_(and_how_many_O_each_metal_has)": "Ga at 1.81 Å (4 O), Zn at 1.98 Å (4 O), In at 2.08 Å (5 O)", "initial-state_shift_in_r²SCAN_eV": -0.09, "shift_with_the_hole_eV": {"r²SCAN": -0.1, "LAK": -0.09, "HSE06": -0.08}}, {"line": "O 1s of atom 129", "neighbours_(and_how_many_O_each_metal_has)": "Ga at 1.84 Å (4 O), Zn at 1.88 Å (4 O), Ga at 1.93 Å (5 O)", "initial-state_shift_in_r²SCAN_eV": -0.28, "shift_with_the_hole_eV": {"r²SCAN": -0.16, "LAK": -0.15, "HSE06": -0.16}}, {"line": "O 1s of atom 130", "neighbours_(and_how_many_O_each_metal_has)": "Ga at 1.91 Å (6 O), Zn at 1.99 Å (5 O), In at 2.10 Å (6 O)", "initial-state_shift_in_r²SCAN_eV": -0.86, "shift_with_the_hole_eV": {"r²SCAN": -0.99, "LAK": -1.02, "HSE06": -1.01}}, {"line": "O 1s of atom 142", "neighbours_(and_how_many_O_each_metal_has)": "Ga at 1.82 Å (4 O), Zn at 1.93 Å (3 O), In at 2.11 Å (6 O)", "initial-state_shift_in_r²SCAN_eV": -0.58, "shift_with_the_hole_eV": {"r²SCAN": -0.53, "LAK": -0.52, "HSE06": -0.54}}, {"line": "O 1s of atom 143", "neighbours_(and_how_many_O_each_metal_has)": "Ga at 1.84 Å (4 O), Ga at 1.87 Å (5 O), In at 2.19 Å (5 O)", "initial-state_shift_in_r²SCAN_eV": 0.06, "shift_with_the_hole_eV": {"r²SCAN": 0.06, "LAK": 0.08, "HSE06": 0.08}}, {"line": "O 1s of atom 148", "neighbours_(and_how_many_O_each_metal_has)": "Ga at 1.87 Å (4 O), Ga at 1.90 Å (5 O), Zn at 2.00 Å (4 O)", "initial-state_shift_in_r²SCAN_eV": -0.33, "shift_with_the_hole_eV": {"r²SCAN": -0.32, "LAK": -0.31, "HSE06": -0.33}}], "initial-state_shifts_of_all_its_atoms_in_r²SCAN_eV": {"In": {"atoms": 12, "standard_deviation": 0.36, "least": -0.86, "most": 0.43, "mean_by_neighbours,_where_three_or_more_have_them": {"the 3 with 5 O": -0.02, "the 9 with 6 O": 0.01}}, "Ga": {"atoms": 48, "standard_deviation": 0.31, "least": -0.69, "most": 0.55, "mean_by_neighbours,_where_three_or_more_have_them": {"the 27 with 4 O": 0.08, "the 19 with 5 O": -0.11}}, "Zn": {"atoms": 12, "standard_deviation": 0.27, "least": -0.33, "most": 0.61, "mean_by_neighbours,_where_three_or_more_have_them": {"the 8 with 4 O": 0.06, "the 3 with 5 O": -0.25}}, "O": {"atoms": 102, "standard_deviation": 0.41, "least": -0.86, "most": 0.89, "mean_by_neighbours,_where_three_or_more_have_them": {"the 18 with Ga2Zn": -0.15, "the 26 with Ga3": 0.25, "the 3 with In2Ga": -0.51, "the 3 with In2Ga2": 0.18, "the 4 with In2GaZn": 0.05, "the 22 with InGa2": -0.16, "the 8 with InGa2Zn": 0.24, "the 4 with InGaZn": -0.43}}}, "mean_binding_energy_of_O_1s_less_a_metal_line's,_less_the_same_in_its_crystalline_oxide_eV": {"In 3d, against In₂O₃": {"r²SCAN": 0.23, "LAK": 0.22, "HSE06": 0.18}, "Ga 2p, against β-Ga₂O₃": {"r²SCAN": -0.22, "LAK": -0.21, "HSE06": -0.24}, "Zn 2p, against ZnO": {"r²SCAN": -0.28, "LAK": -0.25, "HSE06": -0.25}}, "mean_seconds_for_one_hole_on_16_vCPUs,_with_the_last_two_starting_from_r²SCAN's_orbitals": {"the start in PBEsol": 278, "r²SCAN": 474, "LAK": 468, "HSE06": 2993}, "run_times": ["r²SCAN ground state, with core levels and field gradients, in VASP (174 atoms): 909 s on 16 vCPUs (Intel Xeon).", "single points with a core hole in r²SCAN, then LAK, then HSE06, in VASP, 14 runs (174 atoms): 2,693 to 5,303 s each on 16 vCPUs (AMD EPYC, Intel Xeon).", "LAK ground state, with core levels and field gradients, in VASP (174 atoms): 936 s on 16 vCPUs (AMD EPYC).", "HSE06 ground state, with core levels and field gradients, in VASP (174 atoms): 3,586 s on 16 vCPUs (AMD EPYC)."]}